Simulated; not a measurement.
{"formula": "GaGeSbSe", "space_group": "P3m1", "property": "spin–orbit splittings at the band edges", "method": {"name": "r²SCAN with spin–orbit coupling", "program": "dft", "known_error": "In our tests on 11 semiconductors with no atom heavier than tellurium, r²SCAN's split-off energies were typically 5% under the measured ones (in Carrier and Wei, arXiv:cond-mat/0403409), while its gaps are usually too narrow, and its spin splittings have had only one test against measurement (Sakano et al., arXiv:1205.3005)."}, "notes": ["The bands, and so the gap, were made self-consistent with spin–orbit coupling, with no atom moved.", "Coordinates of k are in the reciprocal axes of the conventional cell."], "caution": "The crystal's structure or ground state is in some doubt; see the notes after the results.", "values": {"r²SCAN_gap_without_the_coupling_eV": 0.51, "r²SCAN_gap_with_the_coupling_eV": 0.44, "valence_top_at": "near k = (0.03, 0.03, 0.5)", "conduction_bottom_at": "near k = (0.01, 0, 0.5)", "valence_spin_splitting_meV": 97, "conduction_spin_splitting_meV": 33, "conduction_spin_splitting_coefficient_α_eV_Å": 0.68}, "structure": {"cell": {"a": 3.956, "c": 8.052}, "sites": [["Ga", "1a", 0, 0, 0], ["Ge", "1a", 0, 0, 0.3001], ["Sb", "1b", "1/3", "2/3", 0.4577], ["Se", "1c", "2/3", "1/3", 0.8701]], "relaxed_in": "r²SCAN+rVV10", "starting_structure": "a calculated one from the Alexandria database"}, "ground_state": {"method": "r²SCAN+rVV10", "program": "dft", "energy_above_hull_meV_per_atom": 73, "magnetic_order": "none"}, "notes_on_the_results": {"notes": ["Without the coupling, neither edge is a threefold level that lies clear of the other bands, so no split-off energy is given.", "Spins at the valence edge: the band's two branches lie 97 meV apart. The edge lies 0.088 Å⁻¹ from A, where time reversal makes them meet, and 111 meV higher than the band there. That is more than the splitting, so the edge has been moved by something else, and no linear coefficient describes it. Close to A the band's branches part by 2αk, with α of 1.12 eV Å across [0 0 1] and next to nothing along it, which doesn't count as the edge's.", "Spins at the conduction edge: the band's two branches lie 33 meV apart. The edge lies 0.025 Å⁻¹ from A, where time reversal makes them meet, and 7.3 meV lower than the band there. Near A they part by 2αk, with a linear coefficient α of 0.68 eV Å across [0 0 1] and next to nothing along it. The spins circle round the point at right angles to k, in Rashba's pattern. Their component along any one axis makes up at most 50% of their squared length, with each direction of k weighted by its splitting squared. Rashba's pattern makes up 100% of the spins' squared length, with the same weights.", "The remaining notes are on the crystal's structure and ground state.", "In r²SCAN+rVV10, a gap as narrow as this crystal's is often half the real one, or less."]}, "run_times": {"this_property": ["r²SCAN single point, 2 runs (4 atoms): 5 s (108 k-points) and 7 s (450 k-points) on 4 vCPUs (AMD EPYC).", "r²SCAN single point with band energies, 4 runs (4 atoms, 243 k-points): from 7 s (bands at 22 k-points) to 11 s (bands at 19 k-points) on 4 vCPUs (AMD EPYC), summing to 38 s.", "r²SCAN+SOC single point with band energies (4 atoms, 196 k-points, with a search for the band edges over many further k-points): 9 s on 16 vCPUs (AMD EPYC).", "Together these used 5.7 vCPU-minutes."]}}